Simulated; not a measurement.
{"formula": "RbKPb2As2", "space_group": "P3m1", "property": "refractive index and optical absorption", "method": {"name": "r²SCAN+rVV10 by independent particles, moved to HSE06's gap, without excitons, local fields, phonons or spin–orbit coupling", "program": "dft", "known_error": "In our test on PbTe, whose gap spin–orbit coupling nearly closes, this method falsely made it a solar cell of 28% efficiency."}, "notes": ["The onsets share the error of HSE06's gap. In our tests on 56 compounds of Tl, Pb or Bi, HSE06 without spin–orbit coupling missed the measured gap by 0.5 eV on average, and was usually too wide.", "Coordinates of k are in the reciprocal axes of the conventional cell.", "The remaining notes are on the crystal's structure and ground state.", "The ground state's two gaps alone don't show whether spin–orbit coupling has inverted the bands.", "Without spin–orbit coupling, the gap in r²SCAN+rVV10 of a compound of Pb, Bi or Po can be far wider than the real one, as it is in PbTe and Bi₂Te₃.", "With spin–orbit coupling a gap in r²SCAN+rVV10 is usually too narrow, unless the bands are inverted, so it needn't be nearer the real one than the gap without."], "caution": "Some of these results are doubtful; see the notes after them.", "values": {"refractive_index_at_long_wavelengths": 3.28, "electronic_permittivity": 10.8, "refractive_index_at_589_nm": 3.92, "refractive_index_at_589_nm_by_polarisation": {"across c": 4.26, "along c": 3.13}, "birefringence_at_long_wavelengths": 0.46, "birefringence_at_589_nm": 1.128, "abbe_number": null, "onset_of_direct_absorption_at_1_per_μm_eV": 0.85, "onset_above_band_gap_eV": 0.2, "onset_of_direct_absorption_at_10_per_μm_eV": 1.68, "direct_absorption_at_589_nm_per_μm": 22, "efficiency_of_an_ideal_solar_cell_0.5_μm_thick_by_direct_absorption_percent": 17.8}, "structure": {"cell": {"a": 4.286, "c": 12.649}, "sites": [["Rb", "1a", 0, 0, 0], ["K", "1b", "1/3", "2/3", 0.5006], ["Pb", "1c", "2/3", "1/3", 0.2283], ["Pb", "1c", "2/3", "1/3", 0.7143], ["As", "1a", 0, 0, 0.3354], ["As", "1b", "1/3", "2/3", 0.8209]], "relaxed_in": "r²SCAN+rVV10", "starting_structure": "a calculated one from the Open Quantum Materials Database"}, "ground_state": {"method": "r²SCAN+rVV10", "program": "dft", "energy_above_hull_meV_per_atom": 0, "magnetic_order": "none"}, "notes_on_the_results": {"notes": ["Spin–orbit coupling takes much of HSE06's least direct gap, so this spectrum, which lacks it, may be far from the real one.", "Every transition is moved up by 0.10 eV, which makes the least direct gap 0.85 eV, as in HSE06. The band gap in HSE06 is 0.65 eV, and without phonons nothing is absorbed between the two.", "The transition across r²SCAN+rVV10's least direct gap, at a point near k = (0.04, 0, 0), is allowed: its Kane energy 2|p|²/m is 2.14 eV, as a mean over polarisations (1.7 across c and 3.1 along c).", "Up to 8 eV, the mean ε₂, smoothed by 0.1 eV, has peaks of 11 at 2.5 eV and 14 at 3.4 eV.", "Light of 589 nm lies above the direct gap, so the index there is the real part of a complex one, which we haven't tested and which can change fast with the wavelength. The mean index doesn't rise from 656 nm to 486, where it is 3.74 and 3.48, so it has no Abbe number.", "Sunlight (AM1.5G) offers 61.1 mA/cm² above the band gap of 0.65 eV, of which a film 500 nm thick on a mirror, with no reflection at its front, absorbs 51.4 by direct transitions. With only the radiative loss of a perfect absorber with that gap, a film's efficiency would be 17.8%.", "Spin–orbit coupling, which is left out, narrows the least direct gap by 0.36 eV, and may move the onsets by as much. A solar cell's efficiency could be far from this one.", "Spin–orbit coupling may invert these bands, which would make this spectrum's edge false."]}, "run_times": {"this_property": ["HSE06 single point with band energies (6 atoms, 144 k-points, bands at 4 k-points): 23 s on 16 vCPUs (AMD EPYC).", "r²SCAN+rVV10 single point with independent-particle optics (6 atoms, 192 k-points, 74 bands, k·p interpolation between the k-points): 20 s on 4 vCPUs (AMD EPYC).", "r²SCAN+rVV10 single point with independent-particle optics (6 atoms, 192 k-points, 1 k-point for the optics, 11 empty bands): 28 s on 4 vCPUs (Intel Xeon).", "Together these used 9.3 vCPU-minutes."]}}